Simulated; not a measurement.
{"formula": "C12H8Br2O2S", "space_group": "C2/c", "property": "effective masses", "method": {"name": "r²SCAN+rVV10 without spin–orbit coupling or phonons, as the bare bands' conductivity masses, averaged over each edge's carriers at 300 K", "program": "The DFT code and BoltzTraP2 26.3.1"}, "notes": ["A carrier's mass is the harmonic mean over directions.", "The distance to the next band is the least at one k-point, among the states within 0.1 eV of the edge.", "Values are capped at 50 mₑ. A heavier mass is only rough, and the interpolation's noise can make it far too light.", "Coordinates of k are in the reciprocal axes of the conventional cell.", "The remaining notes are on the crystal's structure and ground state.", "In a crystal of molecules, the gap in r²SCAN+rVV10 was typically 35 to 45% narrower than by G₀W₀ in our tests."], "structure": {"cell": {"a": 23.54, "b": 4.886, "c": 11.973, "beta": 117.96}, "sites": [["C", "8f", 0.0544, 0.2185, 0.4529], ["C", "8f", 0.0612, 0.0988, 0.3545], ["C", "8f", 0.1013, 0.3956, 0.5349], ["C", "8f", 0.1142, 0.1542, 0.3359], ["C", "8f", 0.1536, 0.4523, 0.515], ["C", "8f", 0.1611, 0.3341, 0.4171], ["H", "8f", 0.0126, 0.1784, 0.4658], ["H", "8f", 0.0966, 0.4877, 0.6123], ["H", "8f", 0.119, 0.0558, 0.2597], ["H", "8f", 0.2027, 0.3797, 0.4045], ["O", "8f", 0.0257, 0.2699, 0.6792], ["S", "4e", 0, 0.8774, 0.25], ["Br", "8f", 0.2159, 0.2983, 0.1279]], "relaxed_in": "r²SCAN+rVV10", "starting_structure": "a measured one from the Crystallography Open Database"}, "values": {"electron_mass_mₑ": 3.3, "electron_masses_by_direction_mₑ": {"at 26° from [101]": 1.4, "at 14° from [10−1]": 7.1, "along b": 22}, "electron_density_of_states_mass_mₑ": 7.3, "effective_density_of_conduction_states_at_300_K_per_cm3": 5e+20, "conduction_bottom_at": "zone-boundary point k = (1, 0, 0)", "distance_to_the_next_conduction_band_eV": 0.0, "hole_mass_mₑ": 4.3, "hole_masses_by_direction_mₑ": {"along b": 1.6, "at 29° from [101]": 14, "at 10° from [10−1]": "over 50"}, "hole_density_of_states_mass_mₑ": 9.9, "effective_density_of_valence_states_at_300_K_per_cm3": 7.8e+20, "valence_top_at": "near k = (1, 0.47, 0)", "distance_to_the_next_valence_band_eV": 0.0}, "ground_state": {"method": "r²SCAN+rVV10", "program": "dft", "energy_above_hull_meV_per_atom": 268, "magnetic_order": "none"}, "notes_on_the_results": {"notes": ["Holes, whose edge lies at a point near k = (1, 0.47, 0): 1.59 mₑ along b, 13.6 at 29° from [101] and 2300 at 10° from [10−1], with a harmonic mean of 4.27. Their density-of-states mass, with all bands and valleys, is 9.88 mₑ. At the edge's own wavevector, the next band lies 0.01 eV lower. Among the states within 0.1 eV of the edge, that vertical distance falls to zero.", "The remaining notes are on the crystal's structure and ground state.", "Its volume ends 7% smaller than in the measured structure from which it began. The calculation leaves out thermal and zero-point expansion."], "on_the_method": {"known_error": "We have no test on crystals of molecules or on bands as narrow as its electrons' and holes', whose masses depend strongly on the functional, and whose real carriers often hop as small polarons."}}, "run_times": {"this_property": ["r²SCAN+rVV10 single point with band energies, 6 runs (50 atoms, 20 k-points): from 6 s (bands at 2 k-points) to 34 s (bands at 320 k-points) on 16 vCPUs (AMD EPYC), summing to 2.1 min.", "BoltzTraP2, band interpolation and Boltzmann transport (50 atoms, 8 bands, 457 irreducible k-points): 5 s on 4 vCPUs (AMD EPYC).", "Together these used 34 vCPU-minutes."]}}